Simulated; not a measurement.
{"formula": "K4BaSi3O9", "space_group": "Ama2", "property": "lattice thermal conductivity", "of": {"temperature_K": 600}, "method": {"name": "the phonons' Boltzmann equation with three-phonon, four-phonon and isotope scattering, and wave-like tunnelling between branches, on forces from r²SCAN", "program": "The DFT code, phono3py 4.13 and FourPhonon 1.3, with our own scripts for the force constants", "known_error": "In our tests near 300 K, some in PBEsol, crystals that were too anharmonic for this method or had imaginary modes came out at 0.3 to 4 times the measured value."}, "notes": ["The crystal is taken as perfectly ordered, and any mixing of its elements on one kind of site, as in a solid solution, would usually lower the conductivity, and greatly if their masses differ widely.", "An element's sites are numbered in the order in which the structure lists them.", "Wavevectors q are in the reciprocal axes of the conventional cell.", "The remaining notes are on the crystal's structure and ground state.", "The gap in r²SCAN is typically 20 to 30% too narrow, by our tests."], "caution": "Some of these results are doubtful; see the notes after them.", "structure": {"cell": {"a": 11.141, "b": 8.117, "c": 11.974}, "sites": [["K", "4a", 0, 0, 0], ["K", "4a", 0, 0, 0.4725], ["K", "4b", 0.25, 0.0496, 0.6876], ["K", "4b", 0.25, 0.2422, 0.9696], ["Ba", "4b", 0.25, 0.0033, 0.2255], ["Si", "4b", 0.25, 0.2725, 0.4274], ["Si", "8c", 0.0266, 0.3028, 0.246], ["O", "4a", 0, 0, 0.7172], ["O", "4b", 0.25, 0.0814, 0.4619], ["O", "4b", 0.25, 0.4079, 0.5235], ["O", "8c", 0.0856, 0.2248, 0.1362], ["O", "8c", 0.0923, 0.2782, 0.7971], ["O", "8c", 0.132, 0.3065, 0.3452]], "relaxed_in": "r²SCAN", "starting_structure": "a calculated one from the Materials Project"}, "values": {"conductivity_W_per_m_K": null}, "ground_state": {"method": "r²SCAN", "program": "dft", "energy_above_hull_meV_per_atom": 0, "magnetic_order": "none"}, "notes_on_the_results": {"notes": ["The conductivity isn't settled, since at 600 K the calculated widths of its phonons are on average 31.3% of their frequencies, counting none as over 100%, and we trust this perturbation theory only up to 8%. Without four-phonon scattering, whose calculated rates are unsure once they are so high, the mean width would be 12.3%. The fitted force constants give no imaginary phonon.", "The solution itself came to 0.77 W/(m K), as a mean over directions. That and the figures below may be far off, and count as no values. In our tests, crystals that were too anharmonic mostly came out at 0.4 to 0.9 times their measured conductivities, but CuI at 4 times. The force constants were fitted to the forces in 70 randomly displaced supercells, with Born charges found by perturbation theory with r²SCAN.", "By direction, the solution came to 0.95 W/(m K) along a, 0.69 along b and 0.68 along c.", "The heat capacity is 2.35 MJ/(m³ K). In displacements as large as classical thermal motion's, the cubic forces are 22% of the harmonic ones. The strongest bonds set that figure, which says little of a loosely held atom. Over all the modes, most of which carry little heat, the phonons' widths are on average 31.3% of their frequencies, and would be 12.3% without four-phonon scattering. Four-phonon collisions make 45% of the scattering of those that carry the heat.", "Half of the heat is carried by phonons below 434 cm⁻¹, and nine tenths below 634, in a spectrum that reaches 1083 and whose widest gap runs from 693 to 892. Half is carried by free paths of over 0.33 nm, in modes that hold 5.8% of the heat capacity. Half is carried by phonons that are faster than 1.3 km/s, and half by those that live longer than 0.27 ps. These medians follow whichever modes still carry the heat, so more scattering can raise them.", "By frequency, in steps of 100 cm⁻¹ from zero, the shares of the heat are 25, 11, 5, 7, 18, 13 and 18%, with 3% above 700. By branch, counted from the lowest at each wavevector, the first 6 carry 7, 3, 5, 1, 1 and 1%, and the other 96 together 80%.", "These are the 8 modes with the largest shares of the heat on this mesh of 150 wavevectors, each with its number of equivalent wavevectors, its frequency, speed and lifetime, and their joint share: branch 1 at q = (0, 0, 1/3), ×2, 27 cm⁻¹, 2.5 km/s, 1.8 ps, 3.1%; branch 1 at q = (1/5, 0, 0), ×2, 18 cm⁻¹, 3.0 km/s, 1.6 ps, 2.2%; branch 3 at q = (0, 1/5, 1/3), ×4, 39 cm⁻¹, 2.6 km/s, 0.29 ps, 0.8%; branch 82 at q = (2/5, 1/5, 1/3), ×8, 622 cm⁻¹, 2.1 km/s, 0.35 ps, 0.7%; branch 81 at q = (1/5, 2/5, 1/3), ×8, 596 cm⁻¹, 1.9 km/s, 0.41 ps, 0.7%; branch 82 at q = (2/5, 1/5, 2/3), ×8, 620 cm⁻¹, 2.1 km/s, 0.34 ps, 0.7%; branch 2 at q = (1/5, 0, 1/3), ×4, 35 cm⁻¹, 2.8 km/s, 0.21 ps, 0.7%; branch 81 at q = (1/5, 1/5, 1/3), ×8, 596 cm⁻¹, 2.0 km/s, 0.38 ps, 0.7%. The modes nearest Γ also stand for the longer waves that the mesh misses, so their shares, and those of the lowest frequencies, depend on the mesh. The four-phonon rates are sampled at random, so the lifetime and share of a mode that is scattered mostly that way can be far off.", "It would be 17% higher without four-phonon scattering, the same with one isotope of each element, and the same by relaxation times, which treat every collision as resisting the flow. Tunnelling between modes gives 89% of it, or 0.69 W/(m K), which is left out of the shares of the heat above. In grains of 100 nm, whose walls scatter every phonon, it is 0.77 W/(m K), or 100% as much. That includes 0.69 W/(m K) of tunnelling, which was calculated again with the walls' scattering added to the modes' widths. Of the heat in those grains, tunnelling aside, half is carried below 434 cm⁻¹ and nine tenths below 634, and the lowest three branches carry 15%. With tunnelling, the conductivity within such a grain is 0.95 W/(m K) along a, 0.69 along b and 0.68 along c. Tunnelling isn't calculated again for the mean values without four-phonon scattering and with one isotope of each element, but is held at 0.69 W/(m K).", "By the fitted force constants, the lowest optical mode at Γ is 22 cm⁻¹, with 44% of its kinetic energy on O (25% on O6), 34% on Ba and 20% on K (17% on K1); and the lowest mode of the waves that double the cell, at q = (0, 1/2, 1/2), is 18 cm⁻¹, with 45% of its kinetic energy on O (24% on O6 and 11% on O5), 36% on Ba and 15% on K (10% on K1). Under 40 cm⁻¹ the fit can be off by tens of cm⁻¹, and can hide a weak instability. A mode can be low because its atoms are heavy, so these shares needn't show which atom is held most loosely.", "At 600 K its phonons are strongly damped. Heat then also shifts their frequencies, which is left out, and can change the value by a third or more. The widths and the four-phonon share may be too high, and the conductivity too low, since the crystal has stiff bonds, with phonons up to 1083 cm⁻¹, and where such bonds swing, as in a molecular ion, this method can overstate four-phonon scattering.", "In its harmonic spectrum, by frozen waves, a mode at Γ or on the zone's boundary is too soft, beside the calculation's noise, to be sure of its frequency or that it's real."]}, "run_times": {"this_property": ["Drawing of randomly displaced supercells: 3 s on 4 vCPUs (AMD EPYC).", "r²SCAN single point, 72 runs: from 9 s (136 atoms, 1 k-point) to 52 s (170 atoms, 4 k-points) on 16 vCPUs (AMD EPYC), summing to 22 min.", "r²SCAN single point, 2 runs (102 atoms, 1 k-point): 21 to 25 s each on 4 vCPUs (AMD EPYC).", "r²SCAN DFPT permittivity and Born charges with their ground state (34 atoms, 18 k-points, further k-points of its own for the field's response): 34 s on 16 vCPUs (AMD EPYC).", "phono3py and FourPhonon, phonon Boltzmann transport with three-phonon scattering and randomly sampled four-phonon processes, after a fit of force constants to given forces (34 atoms, 150 three-phonon q-points): 14 min on 16 vCPUs (AMD EPYC).", "Together these used 9.8 vCPU-hours."]}}